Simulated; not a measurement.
{"title": "The residual resistivity of TiN (rock salt) with Cl on sites of N, 12.0 for each 100 of all its sites, which is 24% of its N sites", "composition, at.%": {"Ti": 50.0, "N": 38.0, "Cl": 12.0}, "the perfect crystal": "TiN (rock salt), Fm-3m (225)", "series": ["The residual resistivity of TiN (rock salt) with Cl on sites of N", "The residual resistivity of TiN (rock salt) with defects, about 12 for each 100 of all the crystal's sites", "The residual resistivity of nitrides with Cl on sites of N, about 12 for each 100 of all the crystal's sites"], "method": "The Kubo–Greenwood formula, summed by our own script on the levels and velocities of plane-wave PAW DFT in VASP 6.6.1, in r²SCAN, PBEsol and LDA, all on structures that PBEsol relaxed at 520 eV on 2×2×2 k-points. Each method has one self-consistent run on each cell, on 8 other inequivalent k-points, at 400 eV, with a Gaussian smearing of 0.1 eV and the PBE PAW datasets N, Cl and Ti_pv. The runs have no spin, and no moments were tried. A periodic cell conducts perfectly by itself, so each one's conductivity, as a mean over directions, was summed with an added scattering rate η of 0.1 to 0.5 eV (a Lorentzian's half width), and fitted to 1/(ρ + aη) + cη. The result is the cells' mean ρ, and the extrapolation is our own. The atoms are at rest, so it leaves out phonons, as well as grain boundaries, surfaces, spin–orbit coupling and localisation beyond the cell.", "structures found by": "Three supercells of different shapes each had 104 Ti and 104 N sites. In each, 25 random N atoms were replaced by Cl. Each cell was shaken and relaxed on the learned potential PET-MAD, and PBEsol then relaxed its atoms and its cell. The disorder is frozen in, and wasn't annealed. We didn't calculate whether the crystal would hold so much, or would hold it in this form, so a real film may instead have other defects, clusters or a second phase.", "our tests": "We compared about 680 of our results with about 3 defects for each 100 sites, in PBEsol, with the dilute limit by another method and program, which they needn't match exactly. In hosts with ample carriers, about 530 defects with no spin gave a median of 0.99 times that limit, with four fifths between 0.78 and 1.22 times, and all between 0.3 and 2.5. Another 70 weak scatterers, whose limit is under 5 µΩ·cm, gave 0.8 to 2.3 times, and 34 that were run with spin 0.2 to 1.9. In semimetals and other hosts with few carriers, 46 gave 0.1 to 3.3 times. That leaves out the cases that we call unresolved and ten whose guests lay in another place, and no larger amount was compared. The functionals share these errors, so their spread is no bound on them.", "lab check": "This method narrowly passed its lab check on crystals. r²SCAN (or PBEsol, for three with moments) was off by a factor of 1.32 on average, where our limit for passing is 1.35, against the measured residual resistivities of 21 crystals with 2 to 26% of vacancies or solutes. It gave 0.6 to 1.3 times the measured value, but 3.5 times for one nitride whose perfect crystal is unstable. It put in the right order all ten pairs that differ only in amount, and whose measured values differ by over 20%. None had interstitials or exchanged atoms, and none was of NiAl, TiN, Ru, Mo, Rh or Ir.", "results": {"r²SCAN": {"the residual resistivity, in µΩ·cm": 121, "the same from each cell alone, µΩ·cm": [110, 123, 128], "the same from η of 0.2 to 0.6 eV, µΩ·cm": 121, "the same for the perfect crystal, which should give zero, µΩ·cm": 0.2, "states at the Fermi level, per eV and atom": 0.48, "the perfect crystal's states there": 0.41}, "PBEsol": {"the residual resistivity, in µΩ·cm": 114, "the same from each cell alone, µΩ·cm": [105, 118, 120], "the same from η of 0.2 to 0.6 eV, µΩ·cm": 115, "the same for the perfect crystal, which should give zero, µΩ·cm": 0.2, "states at the Fermi level, per eV and atom": 0.51, "the perfect crystal's states there": 0.42}, "LDA": {"the residual resistivity, in µΩ·cm": 114, "the same from each cell alone, µΩ·cm": [105, 118, 120], "the same from η of 0.2 to 0.6 eV, µΩ·cm": 115, "the same for the perfect crystal, which should give zero, µΩ·cm": 0.2, "states at the Fermi level, per eV and atom": 0.51, "the perfect crystal's states there": 0.42}}, "the methods' range, as % of their mean": 6, "the resistivity over the number of defects for each 100 of all the sites, µΩ·cm": {"r²SCAN": 10, "PBEsol": 9.5, "LDA": 9.5}, "each element's rough share of the states at the Fermi level within the atoms' spheres, in r²SCAN, %": {"Ti": 93, "N": 6, "Cl": 1}, "the relaxed cells, in PBEsol": {"density, g/cm³": 5.14, "the perfect crystal's density, g/cm³": 5.51, "swelling over the perfect crystal with as many sites, % by volume (unsure by 0.5 points or more)": 15.9, "the largest principal strain of any cell against the perfect crystal, at equal volumes, % (unsure by up to 2 points)": 2.6, "rms move of the atoms from their sites, Å": 0.29, "shortest and typical distance from an atom of the first element to the nearest of the second, Å": {"Cl–Cl": [2.75, 2.92], "Cl–N": [2.73, 2.99], "Cl–Ti": [2.23, 2.35], "N–N": [2.86, 2.98], "N–Ti": [1.92, 2.0], "Ti–Ti": [2.44, 2.73]}}, "the first cell": {"vectors, Å": [[6.686, -8.816, 6.659], [-11.026, -6.609, -0.114], [4.329, -6.664, -11.041]], "atoms, Å": [["N", -2.24, -17.59, -4.81], ["N", -2.19, -8.85, -8.98], ["N", 6.66, -15.6, -2.17], ["N", 2.23, -11.13, -6.64], ["N", 4.34, -8.93, -6.6], ["N", -4.43, -13.27, -6.59], ["N", 2.16, -13.38, -4.42], ["N", 4.35, -11.19, -4.55], ["N", -4.51, -15.46, -4.52], ["N", 2.4, -15.53, -2.2], ["N", 4.4, -13.33, -2.3], ["N", -4.35, -8.89, -6.68], ["N", 4.47, -15.63, -0.03], ["N", 6.63, -13.47, -0.13], ["N", -2.23, -10.99, -6.75], ["N", -0.02, -8.95, -6.69], ["N", 2.19, -6.83, -6.47], ["N", -6.68, -11.08, -6.8], ["N", -2.19, -13.31, -4.38], ["N", -0.04, -11.02, -4.44], ["N", -4.45, -11.01, -4.5], ["N", 2.09, -11.06, -2.32], ["N", 4.42, -8.95, -2.19], ["N", -4.51, -13.16, -2.28], ["N", 0.01, -15.46, 0.13], ["N", 2.21, -13.33, -0.07], ["N", -4.34, -15.15, -0.04], ["N", -4.46, -6.71, -4.5], ["N", -2.21, -15.38, 2.18], ["N", -0.11, -6.77, -4.43], ["N", 2.21, -4.37, -4.39], ["N", -6.66, -8.77, -4.39], ["N", -2.18, -10.88, -2.26], ["N", 2.22, -6.69, -2.14], ["N", -2.2, -13.09, -0.05], ["N", -0.09, -11.0, -0.02], ["N", 2.26, -8.83, 0.14], ["N", 4.42, -6.53, 0.13], ["N", -4.44, -11.04, -0.09], ["N", -0.04, -13.19, 2.19], ["N", 4.47, -8.62, 2.23], ["N", -4.36, -13.14, 2.13], ["N", -6.71, -6.51, -2.42], ["N", 2.13, -13.2, 4.16], ["N", 4.52, -10.92, 4.67], ["N", -4.37, -15.25, 4.33], ["N", -4.52, -8.82, -2.35], ["N", -2.27, -6.65, -2.16], ["N", -8.83, -8.78, -2.24], ["N", -2.18, -8.78, 0.1], ["N", 0.14, -6.68, 0.04], ["N", 2.23, -4.51, -0.02], ["N", -6.69, -8.81, -0.2], ["N", -2.2, -10.98, 2.16], ["N", 0.14, -8.83, 2.27], ["N", 2.26, -6.56, 2.22], ["N", -6.6, -11.04, 2.11], ["N", -2.17, -13.19, 4.34], ["N", 0.05, -11.01, 4.35], ["N", 2.24, -8.72, 4.38], ["N", 4.44, -6.58, 4.31], ["N", -4.34, -10.99, 4.21], ["N", -6.7, -4.35, -0.17], ["N", -0.05, -19.87, -4.53], ["N", -2.15, -4.53, 0.06], ["N", 0.08, -2.26, 0.07], ["N", -1.92, -6.63, 2.25], ["N", 0.12, -4.46, 2.23], ["N", -4.58, -15.49, -8.97], ["N", 2.36, -15.49, -6.64], ["N", 4.44, -13.29, -6.65], ["N", 6.57, -11.07, -6.74], ["N", 2.09, -17.6, -4.5], ["N", 4.4, -15.49, -4.48], ["N", 6.59, -13.22, -4.47], ["N", 2.19, -9.01, -8.87], ["N", 4.27, -6.78, -8.87], ["N", -4.51, -11.11, -8.94], ["N", 0.0, -13.27, -6.55], ["Cl", 8.79, -13.27, -2.25], ["Cl", -0.11, -17.79, -2.34], ["Cl", -0.05, -15.52, -4.3], ["Cl", 6.42, -11.29, -2.25], ["Cl", -2.02, -15.34, -2.16], ["Cl", -2.12, -17.68, -0.24], ["Cl", 2.25, -8.83, -4.27], ["Cl", 4.35, -6.66, -4.32], ["Cl", -0.05, -13.42, -2.28], ["Cl", 4.37, -11.09, 0.0], ["Cl", 4.41, -13.01, 2.14], ["Cl", 6.71, -11.04, 2.14], ["Cl", -2.27, -8.88, -4.31], ["Cl", 0.0, -8.78, -2.27], ["Cl", -6.64, -11.07, -2.38], ["Cl", 2.3, -11.03, 2.03], ["Cl", -0.26, -4.15, -2.47], ["Cl", 6.64, -17.63, -4.33], ["Cl", 8.65, -15.52, -4.26], ["Cl", -4.28, -6.7, 0.22], ["Cl", -8.75, -6.62, 0.04], ["Cl", -4.55, -8.8, 2.09], ["Cl", -2.16, -15.37, -6.85], ["Cl", -2.2, -13.28, -8.91], ["Cl", -0.11, -11.11, -8.98], ["Ti", 6.53, -13.25, -6.66], ["Ti", 2.14, -19.62, -4.57], ["Ti", 4.16, -17.72, -4.55], ["Ti", 6.3, -15.22, -4.66], ["Ti", 8.78, -13.05, -4.74], ["Ti", 0.49, -13.34, -8.42], ["Ti", 2.46, -11.13, -8.81], ["Ti", 4.41, -8.88, -8.84], ["Ti", -2.3, -17.87, -6.85], ["Ti", 0.41, -15.45, -6.67], ["Ti", 2.35, -13.29, -6.56], ["Ti", 4.38, -11.12, -6.63], ["Ti", -0.06, -17.89, -4.89], ["Ti", 2.45, -15.49, -4.44], ["Ti", 4.39, -13.27, -4.48], ["Ti", 6.6, -11.11, -4.74], ["Ti", -6.43, -11.38, -8.83], ["Ti", 2.37, -17.68, -2.27], ["Ti", 4.41, -15.61, -2.23], ["Ti", 6.36, -13.69, -2.15], ["Ti", -4.71, -13.34, -8.59], ["Ti", -2.59, -10.83, -9.03], ["Ti", 0.05, -8.7, -8.59], ["Ti", 2.21, -6.99, -8.52], ["Ti", -4.69, -15.5, -6.73], ["Ti", -2.28, -12.94, -6.42], ["Ti", 0.12, -11.09, -6.47], ["Ti", 2.25, -8.96, -6.79], ["Ti", 4.38, -6.72, -6.78], ["Ti", -2.58, -15.48, -4.5], ["Ti", -0.11, -13.02, -4.64], ["Ti", 2.15, -11.35, -4.47], ["Ti", 4.62, -9.19, -4.49], ["Ti", -2.45, -17.47, -2.83], ["Ti", 0.51, -15.61, -1.77], ["Ti", 2.42, -13.33, -2.24], ["Ti", 4.07, -11.09, -2.56], ["Ti", 0.33, -17.62, 0.15], ["Ti", 2.34, -15.53, 0.06], ["Ti", 4.41, -13.64, -0.23], ["Ti", 6.65, -10.48, -0.13], ["Ti", -4.46, -11.03, -6.67], ["Ti", -2.31, -8.92, -6.9], ["Ti", -0.06, -6.78, -6.63], ["Ti", 2.18, -4.8, -6.43], ["Ti", -4.23, -13.13, -4.51], ["Ti", -2.23, -11.23, -4.54], ["Ti", 0.01, -8.97, -4.78], ["Ti", 1.88, -6.44, -4.35], ["Ti", -4.6, -15.24, -2.25], ["Ti", -2.47, -12.93, -2.27], ["Ti", -0.03, -11.13, -2.24], ["Ti", 2.49, -8.77, -1.8], ["Ti", 4.38, -6.87, -1.86], ["Ti", -2.2, -15.06, 0.25], ["Ti", -0.02, -13.18, 0.16], ["Ti", 1.86, -11.27, -0.33], ["Ti", 4.48, -8.55, 0.11], ["Ti", -8.61, -8.86, -4.21], ["Ti", -0.01, -15.44, 2.16], ["Ti", 1.96, -13.52, 2.09], ["Ti", 4.48, -10.59, 2.73], ["Ti", -6.66, -10.8, -4.83], ["Ti", -4.69, -8.85, -4.47], ["Ti", -2.17, -6.55, -4.46], ["Ti", 0.13, -4.74, -4.79], ["Ti", -4.19, -11.0, -2.31], ["Ti", -2.5, -8.73, -1.87], ["Ti", 0.03, -6.43, -2.13], ["Ti", 2.01, -4.57, -2.19], ["Ti", -4.4, -13.13, -0.11], ["Ti", -2.15, -11.0, -0.02], ["Ti", 0.1, -8.84, 0.28], ["Ti", 2.19, -6.56, 0.01], ["Ti", -4.42, -15.1, 2.16], ["Ti", -2.15, -13.13, 2.18], ["Ti", -0.19, -11.0, 2.2], ["Ti", 2.31, -8.56, 2.27], ["Ti", 4.41, -6.55, 2.22], ["Ti", -2.22, -15.32, 4.14], ["Ti", 0.0, -13.17, 4.31], ["Ti", 2.26, -10.95, 4.37], ["Ti", 4.48, -8.66, 4.32], ["Ti", -6.64, -8.53, -2.22], ["Ti", -4.47, -6.61, -2.47], ["Ti", -2.57, -4.59, -2.02], ["Ti", 0.05, -1.81, -1.92], ["Ti", -6.62, -11.05, 0.11], ["Ti", -4.57, -9.09, -0.33], ["Ti", -1.84, -6.58, 0.02], ["Ti", 0.09, -4.5, 0.13], ["Ti", -4.27, -11.19, 2.17], ["Ti", -1.94, -8.79, 2.17], ["Ti", 0.09, -6.65, 2.24], ["Ti", 2.19, -4.46, 2.23], ["Ti", -4.3, -13.21, 4.3], ["Ti", -2.11, -11.01, 4.34], ["Ti", 0.04, -8.85, 4.32], ["Ti", -8.89, -9.15, -0.21], ["Ti", -6.48, -6.46, -0.45], ["Ti", -4.61, -4.46, -0.47], ["Ti", -1.9, -2.56, 0.0], ["Ti", -0.05, -21.93, -4.55], ["Ti", -6.98, -9.06, 1.76]]}, "run_times": ["relaxations with the learned potential PET-MAD, and not DFT, 4 runs (208 atoms): 31 to 139 s each on 4 vCPUs (AMD EPYC).", "PBEsol relaxation, in VASP, 5 runs (208 atoms): 1,105 to 9,320 s each on 32 vCPUs (AMD EPYC, Intel Xeon).", "r²SCAN single point with optical matrix elements, in VASP, 6 runs (208 atoms): 2,061 to 3,499 s each on 32 vCPUs (AMD EPYC, Intel Xeon).", "PBEsol single point with optical matrix elements, in VASP, 6 runs (208 atoms): 1,617 to 5,354 s each on 32 vCPUs (AMD EPYC, Intel Xeon).", "LDA single point with optical matrix elements, in VASP, 6 runs (208 atoms): 1,536 to 3,010 s each on 32 vCPUs (AMD EPYC, Intel Xeon)."]}